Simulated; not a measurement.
{"formula": "MnPS", "space_group": "Pmn2_1", "property": "magnetic moments under pressure", "method": {"name": "r²SCAN, from cells of slightly less and more volume with the shape and atoms relaxed, at 0 K", "program": "dft", "known_error": "In our tests of r²SCAN on three strongly magnetic metals, the net moment's fall with pressure was within 12% of the measured one in two of them, but three times too small in YFe₂, and in 29 crystals whose d ln m/d ln V was 1 or more, another meta-GGA found no magnetic order in half, and typically differed by a factor of two in the rest."}, "notes": ["r²SCAN can give V, Cr or Mn moments that are too large, or that the real metal lacks, and may then make it far too soft. In one test, on ten metals in which a third or more of the atoms were of those elements and had at least 1 μB, three bulk moduli were 24 to 43% below the measured ones, and the rest within 18%.", "The remaining notes are on the crystal's structure and ground state.", "r²SCAN can give a metal moments that are too large, or that the real one lacks, and can choose the wrong order.", "r²SCAN's large moments on Mn made several metals' volumes over 5% too large in our tests."], "caution": "The crystal's structure or ground state is in some doubt; see the notes after the results.", "values": {"log_moment_slope_with_log_volume": 0.78, "hydrostatic_bulk_modulus_GPa": 59.8}, "structure": {"cell": {"a": 3.598, "b": 4.841, "c": 5.994}, "sites": [["Mn", "2a", 0, 0.2552, 0], ["P", "2a", 0, 0.4274, 0.3893], ["S", "2a", 0, 0.0785, 0.6069]], "relaxed_in": "r²SCAN", "starting_structure": "a calculated one from the Alexandria database"}, "ground_state": {"method": "r²SCAN", "program": "dft", "energy_above_hull_meV_per_atom": 210, "magnetic_order": "antiferromagnetic", "kind_of_order_is_decided_in_this_method": false}, "notes_on_the_results": {"notes": ["With 2% less and more volume (steps of 0.02 in ln V), and the shape and atoms relaxed, in the same magnetic order, the pressure changes by +1.20 and −1.19 GPa, which is a bulk modulus of 59.8 GPa. Each 1% of volume changes a by 0.49%, b by 0.24% and c by 0.27%.", "The integral of the spin density's size, which is 1.44 μB per atom, changes by −1.63% when squeezed and by +1.50% when stretched, so d ln m/d ln V is 0.78.", "The remaining notes are on the crystal's structure and ground state.", "The crystal's relaxation moved far from the starting structure.", "The magnetic order is undecided, since the lowest states are too close to rank with confidence."]}, "run_times": {"this_property": ["r²SCAN relaxation in a fixed cell, 8 runs (12 atoms, 432 k-points, spin-polarised): from 18 s (3 steps) to 42 s (4 steps) on 16 vCPUs (AMD EPYC), summing to 3.6 min."]}}